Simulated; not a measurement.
{"film": "amorphous TiSi₂O₆", "guest": "Rb", "method": "Plane-wave PAW DFT in our DFT code, at Γ, in fixed periodic cells with one added atom of the guest. Many starts were proposed by a learned potential, and r²SCAN found every structure here, with a cutoff of 330 eV, coarse grids and a held total spin. Energies are single points at those structures, with a free spin and the program's search for lower electronic states, in r²SCAN, r²SCAN+rVV10 and PBEsol at 570 eV, and in HSE06 and DD-PBE0 at 510 eV. (The cutoffs are smooth, and the program's warnings quote their upper ends, 10% higher.) Another method may prefer another site, spin or path than r²SCAN's. DD-PBE0 is PBE0 with 1/ε∞ of exact exchange, here 0.37. A full shell with a wide gap was tested for a magnetic state only in r²SCAN. There is no spin–orbit coupling, and no thermal or zero-point term. A cell's highest filled and lowest empty Kohn–Sham levels are given where they lie at the guest, shifted for its images, which can put them outside the gap.", "cells": "The film is modelled by 5 periodic cells, with no surface, which were chosen from 8 for a low energy and a wide gap. They were quenched from the melt, with springs to keep hot anions from pairing: 3 by the learned potential NEP89, under 1 GPa, at a median of about 10 K/ps and 2 by the learned potential PET-MAD-S 1.6 at a median of about 300 K/ps. The learned potential PET-MAD-S 1.6 then annealed each briefly and kept whichever of 210 or more local disturbances lowered it, and r²SCAN+rVV10 relaxed it to zero stress. This record uses 2 of them.", "check_against_measurements": "We found no measured energy of solution or charge level to check these against. Ten ions' bonds in silica, two silicate glasses and As₂Se₃ were a mean of 3.7% from those in X-ray absorption, and mostly too long, which missed our mark of 3%. The measured ions have compensating charges nearby, which these lack, and six are in a glass of another composition.", "known_errors": "Cells scatter by a median 0.14 eV, and in 10 trials another seed's first search moved the stablest energy by a mean of 0.15 eV (each about 6% of a typical one), and at worst by 0.65 eV. In cells four times as large, 9 energies at charge +1 moved by a mean of 0.02 eV (about 1%), 16 at +2 by 0.10 eV (2%), and 10 at higher charges by 0.25 eV (5%), and at worst by 0.53 eV. About a tenth of charged sites have a potential that is centred away from the guest, and can be further off. VASP's r²SCAN, at the same structures, differed from 21 energies of solution by a mean of 0.04 eV (1.5%). A search twice as hard found a site over 0.1 eV lower for 16 of 81 charges, and ended that much higher for 3. Real films have rarer and deeper sites, and other defects, than a few small cells do, and their density may differ.", "film_alone": {"atoms_in_a_cell": {"O": 72, "Si": 24, "Ti": 12}, "density_g_per_cm3": 2.47, "r²SCAN_permittivity_at_Γ_as_a_median_of_three_cells": {"static": 5.7, "optical": 2.7}, "gap_at_Γ_eV": {"r²SCAN": 3.78, "r²SCAN+rVV10": 3.78, "PBEsol": 3.38, "HSE06": 5.08, "DD-PBE0": 7.1}}, "definitions": "An energy of solution is that of moving one atom from its own crystal (bcc Rb, relaxed in each semilocal method on a dense mesh), or from the vacuum, to the lowest site found in a cell. Any electrons go to or from the middle of that method's gap. A real contact sets another Fermi level, and each eV higher adds the charge × 1 eV, so a negative energy needn't mean that the metal dissolves. A charge is the whole cell's, and needn't be the guest's oxidation state. Its images are corrected by Kumagai and Oba's scheme. Charges from 0 to +1 were tried. A learned potential relaxed over 100 starts in a cell, in its voids and its bonds, and at each charge r²SCAN relaxed the lowest few and some others. The guest replaces no atom, so a slow reaction with the film could end lower. A charge has values only if r²SCAN leaves no loose electron, hole or spin in the film in at least half of the cells, though the film's own bonds may take up or give a pair of electrons. A level under 0 or over the gap lies in a band. Two of the film's atoms count as bonded up to 0.33 Å over their covalent radii's sum, unless both are Si, Ge, B or P and they share two or more N, O or C neighbours. A bond is listed as broken or made only if their distance also changes by over 0.5 Å, and a metal's contacts with metals, Si or Ge aren't listed.", "stablest_charge_at_mid-gap": {"r²SCAN": "+1", "r²SCAN+rVV10": "+1", "PBEsol": "+1", "HSE06": "+1", "DD-PBE0": "+1"}, "its_mean_energy_of_solution_eV": {"from_its_crystal": {"r²SCAN": -3.76, "r²SCAN+rVV10": -3.97, "PBEsol": -3.39}, "from_the_free_atom": {"r²SCAN": -4.5, "r²SCAN+rVV10": -4.79, "PBEsol": -4.22, "HSE06": -4.31, "DD-PBE0": -4.51}}, "references'_moments_μB": {"the_free_atom": 1.0}, "methods_agree_on": {"the_sign_from_its_crystal": true, "the_sign_from_the_free_atom": true}, "by_charge": {"+1": {"mean_from_its_crystal_eV": {"r²SCAN": -3.76, "r²SCAN+rVV10": -3.97, "PBEsol": -3.39}, "mean_from_the_free_atom_eV": {"r²SCAN": -4.5, "r²SCAN+rVV10": -4.79, "PBEsol": -4.22, "HSE06": -4.31, "DD-PBE0": -4.51}, "r²SCAN_lowest_sites": {"cell 1": {"from_its_crystal_eV": -3.65, "charge_correction_in_that_eV": 0.33, "film's_bonds_changed": {"made": {"Ti–O": 1}}, "neighbours_Å": "O 2.95, O 3.10, O 3.10, O 3.12, O 3.17, O 3.18, O 3.19, O 3.30, O 3.43", "guest's_Bader_charge_e": 0.91, "cell's_moment_μB": 0, "atoms_within_3.6_Å_of_the_guest_xyz": "O -2.12 1.82 0.93; O 1.90 -2.31 0.82; O -0.85 0.67 2.91; O 2.50 0.03 1.87; O -1.49 -2.78 0.31; O -0.44 -1.87 2.53; O -1.84 -0.17 -2.60; O 0.62 -2.94 -1.36; O 2.10 2.48 1.12; O 0.41 1.67 -3.03; O 2.65 1.35 -1.84; O 0.96 3.25 -1.09"}, "cell 2": {"from_its_crystal_eV": -3.87, "charge_correction_in_that_eV": 0.37, "film's_bonds_changed": "none", "neighbours_Å": "O 3.00, O 3.01, O 3.07, O 3.22, O 3.27, O 3.44", "guest's_Bader_charge_e": 0.93, "cell's_moment_μB": 0, "atoms_within_3.6_Å_of_the_guest_xyz": "O -0.62 -0.83 2.81; O 0.97 2.85 -0.02; O 3.05 0.15 -0.31; O 0.09 -0.75 -3.13; O 0.81 1.45 2.81; O -0.03 -3.19 1.28; O -1.42 1.46 -2.86"}}}}, "charges_with_no_value": {"0": "In r²SCAN an electron lies in the film, away from the guest, in most or all of the cells."}, "run_times": ["the guest's starting places, by geometry alone, 2 runs: 9 to 12 s each on 4 vCPUs (AMD EPYC 9755).", "relaxations with a learned potential, and not DFT, 8 runs (109 atoms): 3 to 22 s each on one shared H100.", "relaxations at each charge, in r²SCAN at the searches' cutoff, in our DFT code, 2 runs (109 atoms): 33 s each on one H100.", "single points in r²SCAN, then r²SCAN+rVV10, then PBEsol, with the search for lower states, in our DFT code, 4 runs (108 to 109 atoms): 96 to 201 s each on 8 vCPUs (AMD EPYC, AMD EPYC 9755).", "single points in HSE06, then DD-PBE0, with the search for lower states, in our DFT code, 2 runs (108 atoms): 19 to 23 s each on one H200.", "single points in HSE06, then DD-PBE0, with the search for lower states, in our DFT code, 2 runs (109 atoms): 17 to 25 s each on one H100.", "relaxations of the film with the guest taken out, in r²SCAN at the searches' cutoff, in our DFT code, 2 runs (108 atoms): 42 to 65 s each on 4 vCPUs (AMD EPYC 9755).", "single points in r²SCAN, with the search for lower states, in our DFT code (108 atoms): 103 s on 8 vCPUs (AMD EPYC 9755).", "the free atom in r²SCAN, in our DFT code (1 atoms): 24 s on 8 vCPUs (AMD EPYC).", "the free atom in r²SCAN+rVV10, in our DFT code (1 atoms): 31 s on 8 vCPUs (AMD EPYC).", "the free atom in PBEsol, in our DFT code (1 atoms): 10 s on 8 vCPUs (AMD EPYC).", "the free atom in HSE06, in our DFT code (1 atoms): 27 s on 8 vCPUs (AMD EPYC).", "the free atom in DD-PBE0, in our DFT code (1 atoms): 80 s on 8 vCPUs (AMD EPYC 9755).", "the guest's own crystal, relaxed in r²SCAN, in our DFT code (1 atoms): 12 s on 8 vCPUs (AMD EPYC).", "the guest's own crystal, relaxed in r²SCAN+rVV10, in our DFT code (1 atoms): 15 s on 8 vCPUs (AMD EPYC).", "the guest's own crystal, relaxed in PBEsol, in our DFT code (1 atoms): 9 s on 8 vCPUs (AMD EPYC)."]}